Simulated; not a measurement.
{"formula": "LiErGe", "space_group": "P-62m", "property": "Seebeck coefficient against doping and temperature", "of": {"carriers": "holes"}, "method": {"name": "Boltzmann equation at a constant relaxation time, on HSE06's bands without spin–orbit coupling, as our own script fitted them to its levels and r²SCAN's", "program": "Our DFT code and BoltzTraP2 26.3.1", "known_error": "In our tests on five undoped semimetals at 300 K, it had the wrong sign in two, and missed the measured coefficients by 8 to 79 μV/K, while it gave another, Fe₂VAl, a false gap of about 1 eV. In later tests with our DFT code on ScAs and WSi₂, whose bands overlap by over 1 eV, it had the right signs, and missed their small coefficients by up to 7 μV/K. Our only test on a doped crystal whose bands overlap by over 0.1 eV in r²SCAN was Cu₃SbSe₄, which is really a semiconductor, and there it missed measured coefficients by up to 370 μV/K. Those tests were with spin–orbit coupling."}, "notes": ["BoltzTraP2 interpolated the bands from 316 k-points that symmetry leaves distinct, and misses further points near the edges by about 2 meV.", "Each mass is that of one parabolic band with as many holes and the same conductivity or Seebeck coefficient. Those are of the holes alone, and count the undoped crystal's own among them.", "The values without an axis are for grains of all orientations side by side.", "While one sign of carrier conducts, the coefficient depends on how the relaxation time changes with energy, and not on its length. The second set of values has scattering in proportion to the density of states, which in doped crystals missed measurements by more, nearly always falling short, and sometimes had the wrong sign. Among undoped semimetals it had the measured sign in CoSi, NbP, NbAs, TaAs and ScAs, but on r²SCAN's bands not in Fe₂VAl.", "Doping only moves the Fermi level in the static crystal's bands, which is crude at 10²¹ per cm³. Phonon drag and polarons are left out, and whether the crystal can be so doped or so heated isn't calculated.", "The remaining notes are on the crystal's structure and ground state.", "Er is calculated as trivalent, with its 4f electrons held in the core, so their moment and levels are left out. Its PAW file is pslibrary's, regenerated with an added f projector that was set by agreement with VASP."], "caution": "Some of these results are doubtful; see the notes after them.", "values": {"net_doping_per_cm3": [1e+18, 1e+19, 1e+20, 1e+21], "seebeck_coefficient_microvolt_per_K": {"300 K": [-31, -30, 6, 29], "600 K": [-33, -30, 8, 56], "900 K": [-28, -25, 4, 78]}, "seebeck_coefficient_with_scattering_by_density_of_states_microvolt_per_K": {"300 K": [-32, -33, -38, 16], "600 K": [-48, -48, -47, 21], "900 K": [-47, -48, -48, 11]}, "seebeck_coefficient_by_axis_microvolt_per_K": {"a": {"300 K": [16, 17, 29, 34], "600 K": [33, 36, 61, 59], "900 K": [52, 54, 77, 76]}, "c": {"300 K": [-54, -55, -16, 23], "600 K": [-64, -62, -27, 53], "900 K": [-63, -61, -37, 81]}}, "conductivity_over_relaxation_time_1e18_per_ohm_m_s": {"300 K": [16, 16, 13, 53], "600 K": [20, 19, 18, 52], "900 K": [24, 24, 23, 50]}, "conductivity_over_relaxation_time_by_axis_1e18_per_ohm_m_s": {"a": {"300 K": [8.2, 8.3, 9.7, 42], "600 K": [9.3, 9.4, 11, 40], "900 K": [11, 11, 13, 38]}, "c": {"300 K": [32, 31, 21, 76], "600 K": [40, 39, 33, 75], "900 K": [50, 50, 45, 75]}}, "undoped_seebeck_coefficient_microvolt_per_K": {"300 K": -31, "600 K": -33, "900 K": -28}, "undoped_seebeck_coefficient_with_scattering_by_density_of_states_microvolt_per_K": {"300 K": -32, "600 K": -48, "900 K": -47}, "undoped_seebeck_coefficient_by_axis_microvolt_per_K": {"a": {"300 K": 16, "600 K": 33, "900 K": 51}, "c": {"300 K": -54, "600 K": -64, "900 K": -63}}, "undoped_conductivity_over_relaxation_time_1e18_per_ohm_m_s": {"300 K": 16, "600 K": 20, "900 K": 24}, "undoped_conductivity_over_relaxation_time_by_axis_1e18_per_ohm_m_s": {"a": {"300 K": 8.2, "600 K": 9.3, "900 K": 11}, "c": {"300 K": 33, "600 K": 40, "900 K": 51}}, "undoped_carriers_of_each_sign_per_cm3": {"300 K": 4.5e+19, "600 K": 7.1e+19, "900 K": 1.1e+20}, "fermi_level_below_the_valence_band_top_eV": {"300 K": [0.09, 0.09, 0.15, 0.39], "600 K": [0.08, 0.08, 0.13, 0.38], "900 K": [0.07, 0.07, 0.11, 0.36]}, "conductivity_mass_in_electron_masses": {"300 K": [0.33, 0.33, 0.36, 0.53], "600 K": [0.37, 0.38, 0.39, 0.54], "900 K": [0.43, 0.43, 0.44, 0.57]}, "seebeck_mass_in_electron_masses": {"300 K": [0.55, 0.56, 0.72, 0.96], "600 K": [0.75, 0.75, 0.83, 0.97], "900 K": [0.86, 0.87, 0.9, 1.0]}, "highest_power_factor_over_relaxation_time_1e10_W_per_m_K2_s": {"300 K": 7.3, "600 K": 18, "900 K": 31}, "doping_at_that_power_factor_per_cm3": {"300 K": 3e+20, "600 K": 7e+20, "900 K": 1e+21}, "seebeck_coefficient_at_that_power_factor_microvolt_per_K": {"300 K": 55, "600 K": 68, "900 K": 78}, "overlap_of_these_bands_eV": 0.18}, "structure": {"cell": {"a": 6.989, "c": 4.195}, "sites": [["Li", "3f", 0.2332, 0, 0], ["Er", "3g", 0.5763, 0, 0.5], ["Ge", "1b", 0, 0, 0.5], ["Ge", "2c", "1/3", "2/3", 0]], "relaxed_in": "r²SCAN", "starting_structure": "a calculated one from the Materials Project"}, "ground_state": {"method": "r²SCAN", "program": "our DFT code", "energy_above_hull_meV_per_atom": 0, "magnetic_order_without_4f_moments": "none"}, "notes_on_the_results": {"notes": ["The bands are r²SCAN's, corrected by a fit to HSE06's own levels at 77 k-points. Near the edges the fit misses a point that is left out of it by about 10 meV, on average.", "The bands have an overlap of 0.18 eV, against an overlap of 0.18 eV in r²SCAN. A narrow gap or an overlap can change much with the method, and these results with it. The 4f electrons of Er are held in the core. That leaves out their moments, which would scatter the carriers, and their levels, which may lie in the gap and trap them.", "Within 0.3 eV of their top, the valence bands have maxima at Γ (one valley, shared by 2 bands) and at a point near k = (0.13, 0.13, 0) (6 valleys, 0.19 eV lower). Here k is in the reciprocal axes of the conventional cell. Near the valence band's top the fit misses one of HSE06's own levels by 48 meV, so a valley there may be only the fit's, and the holes' masses and coefficients may be well off. Valleys with a barrier of under 15 meV between them count as one.", "These bands leave out spin–orbit coupling, which our DFT code can't give with the PAW files that we made to hold 4f in the core. It would change the coefficient wherever it splits or moves a band's edge, and may well split the holes', which several bands share. In VASP's r²SCAN, the bands have an overlap of 0.19 eV with it, and an overlap of 0.17 eV without.", "If the real crystal has a gap, even HSE06 may leave it too narrow or closed, since the structure was relaxed without one, which can move the bonds that set it.", "The undoped crystal's own electrons and holes change the coefficient by 10 μV/K or more up to 10²⁰ per cm³ at 300 K, up to 10²⁰ at 600 K and up to 10²⁰ at 900 K, and the second set's often at heavier doping and lower temperature too. Those values, of which some even have their sign reversed, hang on the overlap, and on giving electrons and holes the same relaxation time.", "The undoped values hang on the overlap, and the coefficient above all on the assumption that electrons and holes have the same relaxation time.", "The highest power factor is sought among the dopings of 10¹⁷ to 10²¹ per cm³ that give the coefficient the carriers' own sign, and leave the Fermi level within 0.5 eV of the overlap. At 900 K it is still rising at one of those limits. At 300, 600 and 900 K its coefficient is under 100 μV/K in size, so the carriers' own conduction of heat would leave a poor thermoelectric.", "The remaining notes are on the crystal's structure and ground state.", "Learned potentials relaxed some other structures of this formula and put them higher, and DFT didn't calculate them, so one may still be lower.", "The ground state's bands, in r²SCAN, touch or overlap only slightly, and that functional can close a real gap."]}, "run_times": {"this_property": ["Our DFT code, r²SCAN single point with band energies, 4 runs (9 atoms, 360 k-points): from 31 s (bands at 9 k-points) to 45 s (bands at 80 k-points) on 4 vCPUs (Intel Xeon), summing to 2.6 min.", "Our DFT code, r²SCAN single point with band energies (9 atoms, 360 k-points, bands at 202 k-points): 14 s on 16 vCPUs (Intel Xeon).", "Gaussian-process model of a hybrid's correction to the bands, 4 runs: 1 to 2 s each on 4 vCPUs (AMD EPYC), summing to 6 s.", "Our DFT code, HSE06 single point with band energies, 3 runs (9 atoms, 45 k-points, light settings): from 2.8 min (bands at 20 k-points) to 5.5 min (bands at 28 k-points) on 16 vCPUs (Intel Xeon), summing to 11 min.", "BoltzTraP2, band interpolation and Boltzmann transport (9 atoms, 9 bands, 316 irreducible k-points): 15 s on 4 vCPUs (AMD EPYC).", "BoltzTraP2, band interpolation and search for valleys (9 atoms, 9 bands, 316 irreducible k-points): 12 s on 4 vCPUs (AMD EPYC).", "Together these used 3.3 vCPU-hours."]}}